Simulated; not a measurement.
{"formula": "CrRh6Ir", "space_group": "P4/mmm", "property": "orbital make-up of the electronic states", "method": {"name": "r²SCAN, with Löwdin's projections of the states", "program": "our DFT code", "known_error": "In our tests on 61 crystals, our DFT code and VASP agreed within 0.05 eV on a centre and 1 point on a share nine times in ten, but another choice of orbitals often changes a share by 10 to 60% of itself, and typically moves a centre by 0.1 eV, or by 0.3 for an early metal's d and 0.7 for a metal's p."}, "notes": ["Our DFT code projects the states on free atoms' orbitals, made orthogonal by Löwdin's method, and our own script averages over energy, so counts and shares are approximate.", "A shell's centre is the mean energy of the middle 80% of its filled states, over all its element's atoms, and its marks are the means around their 10% and 90% points. Its count includes its share of the bonds, so a formally empty shell has one too.", "Energies are from the Fermi level, and states are counted down to −12 eV, or −17 for Cr 3d. A shell may have gaps between its marks, so its centre is a mean and needn't be a level. Weight in a distant band can pull a mark far out, and the centre too.", "Densities of states are of both spins, and are converged to about 5%, except beside narrow peaks and in dips. Those at the Fermi level are averaged over about 0.1 eV, so beside a steep edge they take in its tail.", "The rest of the states lies in shells that aren't named, such as most elements' outer s, or in no orbital, as between the atoms. Most metals' empty p shells aren't projected on, so their neighbours' counts and shares take in part of that weight.", "These states are calculated without spin–orbit coupling, which would split Ir 5d.", "The remaining notes are on the crystal's structure and ground state.", "r²SCAN puts the magnetic metals Cr, Fe and Co too low in energy beside many of their compounds, so one that has been made can seem unstable, most of all where that element is among its competing phases.", "r²SCAN can give a metal moments that are too large, or that the real one lacks, and can choose the wrong order."], "values": {"filled_shells": {"Cr 3d": {"electrons_per_atom": 4.9, "centre_eV": -2.22, "lower_mark_eV": -4.8, "upper_mark_eV": -0.5}, "Rh 4d": {"electrons_per_atom": 8.2, "centre_eV": -3.17, "lower_mark_eV": -5.6, "upper_mark_eV": -0.8}, "Ir 5d": {"electrons_per_atom": 7.8, "centre_eV": -3.64, "lower_mark_eV": -5.9, "upper_mark_eV": -0.7}}, "states_at_the_fermi_level_per_eV_per_atom": 0.95, "mean_states_per_eV_per_atom_in_ranges_from_the_fermi_level": {"−1.5 to 0 eV": 1.2, "−0.3 to 0 eV": 0.97, "0 to 0.3 eV": 1.12, "0 to 1.5 eV": 0.97}, "shares_at_the_fermi_level_percent": {"Rh 4d": 68, "Ir 5d": 14, "Cr 3d": 12, "the rest": 5}, "states_at_the_fermi_level_per_eV_per_atom_of_its_element": {"Cr 3d": 0.92, "Rh 4d": 0.87, "Ir 5d": 1.09}}, "structure": {"cell": {"a": 5.369, "c": 3.808}, "sites": [["Cr", "1a", 0, 0, 0], ["Rh", "2f", 0, 0.5, 0], ["Rh", "4k", 0.2501, 0.2501, 0.5], ["Ir", "1c", 0.5, 0.5, 0]], "relaxed_in": "r²SCAN", "starting_structure": "a calculated one from the Alexandria database"}, "ground_state": {"method": "r²SCAN", "program": "our DFT code", "energy_above_hull_meV_per_atom": 24, "magnetic_order": "antiferromagnetic"}, "notes_on_the_results": {"notes": ["Within 1.5 eV of the Fermi level the density of states, per eV and atom and averaged over about 0.1 eV, is highest (1.63) at +0.60 eV. Within 1.5 eV of the Fermi level it is lowest (0.33) at +1.30 eV."]}, "run_times": {"this_property": ["Our DFT code, r²SCAN single point with density of states (16 atoms, 252 k-points, 1,224-point k-mesh for the density of states, spin-polarised): 64 s on 16 vCPUs (AMD EPYC)."]}}